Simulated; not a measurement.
{"step": "SiH3N(CH3)2* → SiH2N(CH3)2* + H*", "face": "hexagonal MoSi₂(10-11)", "about": "Part of a network of reactions for the thermal atomic layer deposition of MoSi2 on itself. The slab was cut from the crystal at rev-vdW-DF2's lattice (a = 4.612, c = 6.600 Å), and is 6.8 Å thick, with its lowest 45% of atoms held and Si outermost. In rev-vdW-DF2 it had the lowest surface energy, by only 0.7%, of 24 endings of 6 low-index faces that aren't polar, each in its smallest cell, at chemical potentials midway between those of the film's equilibria with its two neighbouring solids. In rev-vdW-DF2's tests of this slab with Cl, CO and an adatom, a finer k-mesh than the energies' moved an energy of adsorption by up to 0.02 eV (1.5%), a wider cell (where the site was the same) by 0.02 eV (1.3%), and more held layers by 0.03 eV (2.0%), where the percentages are of those energies' mean size. The solid MoSi2 of a cycle's reactions is the usual form, against which this one's static energy is +0.028 eV an atom in rev-vdW-DF2. The film is taken to be this form of the crystal, though it may grow in another, or be amorphous.", "method": "Plane-wave PAW DFT in our DFT code. rev-vdW-DF2 made the structures and vibrations, from starts that learned potentials proposed, and r²SCAN+rVV10, optB88-vdW and RPBE are single points on those structures. optB88-vdW is close kin to rev-vdW-DF2, so their agreement shows little, and RPBE has no dispersion, so it binds large fragments too weakly. A star marks what is adsorbed. Each fragment is alone in its cell on a clean face, where a film that grows is crowded and rough. Energies are electronic, with no zero-point energy unless they say so. The slab is Mo18Si42, with its lowest 27 atoms held, in a cell of 1.07 nm² by 25 Å, with a dipole correction. Its k-mesh is 2×2 shifted for structures and 3×3 for energies, which are extrapolated from a Gaussian smearing of 0.2 eV. Each energy had a search for lower electronic states. rev-vdW-DF2's also tested for a magnet, and the other methods have spin only where it found one. Wavenumbers are with the slab held still, so by the reduced mass the stretch of a bond to one of its atoms is too low, by up to about half where that atom is much the lighter. Reactants and products are each at their lowest found, and apart, from runs that aren't among those timed here. For a metal complex that any cycle doses, a whole silane, H2, O2, O3 and N2O, that is only among the forms in which it lands from the gas. Free molecules and solids were relaxed in rev-vdW-DF2 too, in cells and meshes of their own, and each method has one cutoff for them and the slab. Atoms count as bonded within 1.22 times the sum of their covalent radii plus 0.1 Å, and hollows of different stacking aren't told apart.", "search": "The learned potential PET-MAD began 18 scans and 40 guesses with the bonds half made, and refined the lowest, which it also tried at 24 other places. Another learned potential climbed from 32 copies of the lowest tops. DFT tried 2 of the lowest paths, and a lower one may exist. Moves between sites and conformers are taken to be faster than the step. One calculator jumped between all these structures, which is the likely cause of any warning on its trajectory's energy.", "known_errors": ["Against 15 barriers of small molecules on Ru, Rh, Ir and NiAl, derived from measurements (three are those of functionals that match molecular beams, one of them RPBE), the mean absolute error was 0.41 eV (46% of the mean size) in rev-vdW-DF2, 0.50 (55%) in r²SCAN+rVV10, 0.35 (39%) in optB88-vdW and 0.16 (18%) in RPBE. On average rev-vdW-DF2 put the 7 from the gas 0.56 eV (77%) too low, the 5 splittings on the surface 0.29 eV (31%) too low and the 3 recombinations 0.28 eV (22%) too high. In rev-vdW-DF2, 29 differences between them of over 0.2 eV (0.87 on average) were 58% off, and 86% had the right sign. So rev-vdW-DF2 missed our pass mark (0.2 eV and 25%, with differences under 50% off and 85% right in sign). RPBE met it. Trends between faces are barely tested. No measured case had a halogen, a precursor or a large ligand, or was on Mo or a silicide.", "A random 162 steps were searched again on PET-MAD alone, about three times as hard and from another seed. In rev-vdW-DF2 its top was over 0.1 eV lower (about 14% of a typical barrier) in 24, and that much higher in 11. Only 10 of the lower ones were converged saddles that lead to the products, and those were at most 0.5 eV lower.", "As a test of the program alone, VASP made r²SCAN+rVV10 single points on the same structures for 1099 steps of smaller fragments without spin. Its barriers differed from our DFT code's by a mean 0.004 eV (0.6% of their mean size), and by at most 0.03."], "outcome": "The top is a saddle that was converged on DFT's forces, with a negative curvature along its mode. DFT relaxations from its two sides gave the structures before and after it. Those could stop at 0.05 eV/Å, so either may be a shelf and no true minimum.", "top_above_the_reactants_eV": {"r²SCAN+rVV10": 0.44, "optB88-vdW": 0.63, "RPBE": 0.7}, "top_above_the_free_molecule_eV": {"r²SCAN+rVV10": -0.3, "optB88-vdW": -0.13, "RPBE": 0.97, "signs": "differ, but only by RPBE's"}, "reaction_energy_eV": {"rev-vdW-DF2": -1.31, "r²SCAN+rVV10": -1.55, "optB88-vdW": -1.08, "RPBE": -0.98, "range": "0.57 eV, 46% of their mean size (0.47 eV without RPBE)", "signs": "agree"}, "rates": {"about": "By transition-state theory, at kT/h over the highest in free energy of the top and the two sides, with no tunnelling, diffusion or count of equivalent paths. Where two fragments meet, a constant is per site, and is to be multiplied by both coverages. The adsorbate's atoms vibrate harmonically on a rigid slab, with imaginary modes and those under 50 cm⁻¹ raised to that, which understates the entropy of what is loosely bound.", "°C": [200, 300, 400], "forward": {"rev-vdW-DF2_zero_point_change_to_the_top_eV": -0.03, "rev-vdW-DF2_prefactor_over_the_top_at_300_°C_per_s": "1.7e+11", "log10_rate_constant_per_s": {"rev-vdW-DF2": [6.1, 7.0, 7.6], "r²SCAN+rVV10": [6.9, 7.6, 8.2], "optB88-vdW": [4.9, 6.0, 6.7], "RPBE": [4.2, 5.4, 6.2], "range": [2.7, 2.2, 2.0], "range_without_RPBE": [2.0, 1.6, 1.5]}}, "backward": {"rev-vdW-DF2_zero_point_change_to_the_top_eV": 0.02, "rev-vdW-DF2_prefactor_over_the_top_at_300_°C_per_s": "8.0e+12", "log10_rate_constant_per_s": {"rev-vdW-DF2": [-6.8, -3.3, -0.9], "r²SCAN+rVV10": [-8.5, -4.7, -2.1], "optB88-vdW": [-5.5, -2.3, 0.0], "RPBE": [-5.2, -2.0, 0.2], "range": [3.3, 2.7, 2.3], "range_without_RPBE": [3.0, 2.4, 2.1]}}, "from_the_gas": {"about": "Of an ideal gas that is trapped at every collision, and then either leaves or takes this step, on 15 sites a nm².", "collisions_per_site_and_s_at_10_Pa": [9300.0, 8500.0, 7800.0], "log10_chance_per_collision": {"rev-vdW-DF2": [-4.7, -4.9, -5.0], "r²SCAN+rVV10": [-3.4, -3.8, -4.1], "optB88-vdW": [-5.3, -5.4, -5.4], "RPBE": [-17.0, -15.0, -13.6], "range": [13.6, 11.2, 9.5], "range_without_RPBE": [1.9, 1.6, 1.3]}}}, "in_rev-vdW-DF2": {"apart": {"SiH3N(CH3)2*": "N to 1 Si", "SiH2N(CH3)2*": "N to 1 Si; Si to 2 Mo and 2 Si; H to 1 Mo", "H*": "H to 1 Mo and 1 Si"}, "along_the_path": {"before": {"eV_against_the_top_on_the_structures_mesh": -0.36, "parting_Si10–H12_Å": 1.48, "bonded": "N to 1 Si"}, "top": {"eV_against_the_top_on_the_structures_mesh": 0.0, "parting_Si10–H12_Å": 1.56, "bonded": "N to 1 Si; Si to 1 Si"}, "after": {"eV_against_the_top_on_the_structures_mesh": -0.75, "parting_Si10–H12_Å": 2.75, "bonded": "N to 1 Si; Si to 2 Si; H to 1 Si"}}, "at_the_top": {"bonds_to_the_slab_Å": {"N5–Si(s)": [1.97], "Si10–Si(s)": [2.79]}, "own_bonds_Å": {"C1–N5": 1.5, "N5–C6": 1.5, "N5–Si10": 1.92, "Si10–H11": 1.51, "Si10–H12": 1.56, "Si10–H13": 1.5}, "bader_charge_e": -0.26, "bader_charges_e": {"C1": 0.27, "N5": -1.47, "C6": 0.25, "Si10": 2.4}, "work_function_eV": {"clean": 5.07, "with_it": 4.05}, "largest_move_of_a_slab_atom_Å": 0.43, "wavenumbers_cm-1": "117i 81 107 142 204 227 247 278 295 314 420 440 508 616 780 796 819 865 990 1000 1079 1092 1146 1193 1380 1405 1420 1427 1441 1446 1543 2058 2081 2928 2930 3002 3004 3019 3028", "structure_Å": "C1 0.00 0.00 2.64; H2 0.66 0.87 2.49; H3 0.53 -0.91 2.33; H4 -0.28 -0.08 3.70; N5 -1.23 0.17 1.81; C6 -2.01 1.33 2.35; H7 -2.29 1.12 3.39; H8 -1.39 2.24 2.31; H9 -2.92 1.49 1.75; Si10 -2.34 -1.39 1.93; H11 -2.72 -1.41 3.39; H12 -3.58 -0.69 1.30; H13 -1.21 -2.38 1.84; Si(s) -0.78 0.58 -0.06; Si(s) -3.49 -3.08 0.02"}}, "notes": ["SiH3N(CH3)2* is taken as it lands from the gas, with no full bond from its Si to the slab. A form with one may be much lower, and may be the one in which it lands on another face.", "In RPBE the reactant lies above the free molecule at this structure, so that method's rates here mean little."], "doubts": ["Some of these results are doubtful; see the notes after them."], "notes_on_the_results": {"doubts": ["SiH2N(CH3)2* moves an atom of the slab by 0.89 Å, so it doesn't simply lie on the face as that was cut."]}, "run_times": ["a search for a fragment's poses with the learned potential PET-MAD (73 atoms): 745 s on 16 vCPUs (Intel Xeon).", "a search for a step's saddles with the learned potential PET-MAD (73 atoms): 1,089 s on 16 vCPUs (AMD EPYC).", "rev-vdW-DF2 search for a saddle and its ends in our DFT code, with the learned potential PET-MAD choosing the steps, 2 runs (73 atoms): 181 to 532 s each on 16 vCPUs (AMD EPYC, Intel Xeon).", "rev-vdW-DF2 relaxation of a slab in our DFT code (60 atoms): 35 s on 16 vCPUs (Intel Xeon).", "rev-vdW-DF2 single point on a slab in our DFT code, with a search for lower electronic states, 3 runs (60 to 73 atoms): 21 to 174 s each on 16 vCPUs (AMD EPYC, Intel Xeon).", "r²SCAN+rVV10 single point on a slab in our DFT code, with a search for lower electronic states, 2 runs (60 to 73 atoms): 83 to 94 s each on 16 vCPUs (AMD EPYC, Intel Xeon).", "optB88-vdW single point on a slab in our DFT code, with a search for lower electronic states, 2 runs (60 to 73 atoms): 37 to 38 s each on 16 vCPUs (AMD EPYC, Intel Xeon).", "RPBE single point on a slab in our DFT code, with a search for lower electronic states, 2 runs (60 to 73 atoms): 33 to 55 s each on 16 vCPUs (Intel Xeon).", "searches for saddles and their ends with a learned potential, and not DFT (73 atoms): 18 s on one shared H100.", "rev-vdW-DF2 force constants of an adsorbate by finite differences in our DFT code, 3 runs (73 atoms): 306 to 530 s each on 16 vCPUs (AMD EPYC, Intel Xeon)."]}